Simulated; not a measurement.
{"formula": "Ca6As2PBr3", "space_group": "C2/m", "property": "orbital make-up of the electronic states", "method": {"name": "r²SCAN+rVV10, with Löwdin's projections of the states", "program": "our DFT code", "known_error": "In our tests on 61 crystals, our DFT code and VASP agreed within 0.05 eV on a centre and 1 point on a share nine times in ten, but another choice of orbitals often changes a share by 10 to 60% of itself, and typically moves a centre by 0.1 eV, or by 0.3 for an early metal's d and 0.7 for a metal's p."}, "notes": ["Our DFT code projects the states on free atoms' orbitals, made orthogonal by Löwdin's method, and our own script averages over energy, so counts and shares are approximate.", "A shell's centre is the mean energy of the middle 80% of its filled states, over all its element's atoms, and its marks are the means around their 10% and 90% points. Its count includes its share of the bonds, so a formally empty shell has one too.", "Energies are from the valence-band top, and states are counted down to −17 eV. A shell may have gaps between its marks, so its centre is a mean and needn't be a level. Weight in a distant band can pull a mark far out, and the centre too.", "The shares of the highest filled and the lowest empty state are means over any states that are degenerate with them. Those within 0.3 eV can differ, since a flatter band nearby can outweigh that state.", "The rest of the states lies in shells that aren't named, such as most elements' outer s, or in no orbital, as between the atoms. Most metals' empty p shells aren't projected on, so their neighbours' counts and shares take in part of that weight.", "The empty d shell of Ca is projected on for the shares, and not for the counts.", "The d shell of Ca is wide enough to take in part of the neighbours' states, so its weight in the filled states can be too high.", "These states are calculated without spin–orbit coupling, which would split Br 4p.", "The remaining notes are on the crystal's structure and ground state.", "The gap in r²SCAN+rVV10 is typically 20 to 30% too narrow, by our tests."], "structure": {"cell": {"a": 7.383, "b": 12.788, "c": 7.391, "beta": 109.43}, "sites": [["Ca", "4i", 0.259, 0, 0.7918], ["Ca", "8j", 0.2336, 0.1641, 0.2085], ["As", "4g", 0, 0.3332, 0], ["P", "2a", 0, 0, 0], ["Br", "2d", 0, 0.5, 0.5], ["Br", "4h", 0, 0.1657, 0.5]], "relaxed_in": "r²SCAN+rVV10", "starting_structure": "a calculated one from the Alexandria database"}, "values": {"filled_shells": {"As 4s": {"electrons_per_atom": 1.8, "centre_eV": -9.04, "lower_mark_eV": -9.2, "upper_mark_eV": -8.6}, "As 4p": {"electrons_per_atom": 5.0, "centre_eV": -0.84, "lower_mark_eV": -1.7, "upper_mark_eV": -0.2}, "P 3p": {"electrons_per_atom": 5.0, "centre_eV": -1.0, "lower_mark_eV": -1.7, "upper_mark_eV": -0.3}, "Br 4p": {"electrons_per_atom": 5.7, "centre_eV": -4.59, "lower_mark_eV": -5.2, "upper_mark_eV": -4.1}}, "shares_within_0.3_eV_of_the_valence_band_top_percent": {"As 4p": 57, "Ca 3d": 27, "P 3p": 13, "Br 4p": 1, "the rest": 1}, "shares_within_0.3_eV_of_the_conduction_band_bottom_percent": {"Ca 3d": 91, "As 4p": 1, "Br 4p": 1, "the rest": 8}, "shares_of_the_highest_filled_state_percent": {"As 4p": 49, "Ca 3d": 27, "P 3p": 20, "Br 4p": 3, "the rest": 1}, "shares_of_the_lowest_empty_state_percent": {"Ca 3d": 92, "the rest": 8}}, "ground_state": {"method": "r²SCAN+rVV10", "program": "our DFT code", "energy_above_hull_meV_per_atom": 7, "magnetic_order": "none"}, "run_times": {"this_property": ["Our DFT code, r²SCAN+rVV10 single point with density of states, 2 runs (12 atoms, 4×4×4 k-mesh, 648-point k-mesh for the density of states): 20 to 22 s each on 16 vCPUs (AMD EPYC).", "Of these, the runs added for the analysis of the shells (methods run: r²SCAN+rVV10) used 5.9 vCPU-minutes.", "Of these, the runs added for the analysis of the band edges (methods run: r²SCAN+rVV10) used 5.3 vCPU-minutes.", "A calculation may also rest on runs that weren't added for it."]}}